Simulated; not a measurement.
{"formula": "Fe2Ni8Si", "space_group": "C2/m", "property": "plasma frequency and Fermi velocity", "method": {"name": "r²SCAN", "program": "The DFT code and BoltzTraP2 26.3.1", "known_error": "In our tests on 28 metals, its plasma frequencies missed the measured ones by 13% in the median and were mostly too high, most of all in the magnets Fe and FeSn, at 1.7 and 2.6 times the measured."}, "notes": ["BoltzTraP2 interpolated the bands from 3958 irreducible k-points. The sums over the Fermi surface are at 300 K, without spin–orbit coupling. The plasma frequency is Drude's, unscreened. All electrons are taken to have one mean free path λ, which isn't calculated. Correlations that make electrons heavier are left out.", "These are the figures of the magnetic order that is given, and can change much with that order.", "The remaining notes are on the crystal's structure and ground state.", "r²SCAN puts the magnetic metals Cr, Fe and Co too low in energy beside many of their compounds, so one that has been made can seem unstable, most of all where that element is among its competing phases.", "r²SCAN can give a metal moments that are too large, or that the real one lacks, and can choose the wrong order."], "values": {"plasma_frequency_eV": 4.81, "rms_fermi_velocity_1e5_m_per_s": 3.81, "resistivity_times_mean_free_path_1e-16_ohm_m2": 10.5, "lowest_plasma_frequency_eV": 4.49, "highest_plasma_frequency_eV": 5.26, "resistivity_times_mean_free_path_along_best_axis_1e-16_ohm_m2": 8.04, "resistivity_times_mean_free_path_along_worst_axis_1e-16_ohm_m2": 12.6, "spin_polarisation_of_current_percent": 71}, "structure": {"cell": {"a": 12.562, "b": 3.53, "c": 5.53, "beta": 105.4}, "sites": [["Fe", "4i", 0.2748, 0, 0.355], ["Ni", "4i", 0.0908, 0, 0.4487], ["Ni", "4i", 0.179, 0, 0.9099], ["Ni", "4i", 0.3632, 0, 0.8192], ["Ni", "4i", 0.4557, 0, 0.2726], ["Si", "2a", 0, 0, 0]], "relaxed_in": "r²SCAN", "starting_structure": "a calculated one from the Alexandria database"}, "ground_state": {"method": "r²SCAN", "program": "dft", "energy_above_hull_meV_per_atom": 66, "magnetic_order": "ferromagnetic"}, "notes_on_the_results": {"notes": ["The plasma frequency is 5.26 eV along b, 4.63 at 15° from [101] and 4.49 at 25° from c, with a root mean square of 4.81.", "The resistivity times λ is 8.04 × 10⁻¹⁶ Ω m² along b, 12.3 normal to the ab plane and 12.6 along a, with a harmonic mean of 10.5.", "The mean plasma frequency is 4.44 eV for the majority spin and 1.83 eV for the minority spin, which add in squares. In these sums the two spins have 0.18 and 0.47 states per eV and atom, with root-mean-square velocities of 6.69 and 1.70 × 10⁵ m/s. With one relaxation time, the current's spin polarisation is 71%, in favour of the majority spin."]}, "run_times": {"this_property": ["r²SCAN single point with band energies, 21 runs (11 atoms, 800 k-points, spin-polarised): from 32 s (bands at 176 k-points) to 60 s (bands at 320 k-points) on 16 vCPUs (AMD EPYC), summing to 16 min.", "BoltzTraP2, band interpolation and Boltzmann transport, 3 runs (11 atoms): from 21 s (14 bands, 176 irreducible k-points) to 22 s (15 bands, 1,318 irreducible k-points) on 4 vCPUs (AMD EPYC), summing to 64 s.", "BoltzTraP2, band interpolation and Boltzmann transport (11 atoms, 15 bands, 3,958 irreducible k-points): 66 s on 32 vCPUs (AMD EPYC).", "Together these used 5.0 vCPU-hours."]}}